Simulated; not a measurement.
{"formula": "InTe3", "space_group": "Cmcm", "property": "band gap", "method": {"name": "HSE06, without phonons or spin–orbit coupling, but for the values that name the coupling", "program": "dft", "known_error": "In our tests HSE06 closed several narrow gaps, of up to 0.3 eV, and an optical one of 0.75 eV. A zero can also be false where the real crystal has a lower symmetry."}, "notes": ["The calculation keeps the crystal's symmetry, so it could miss a gap that needs orbitals or charges to order, or atoms to pair."], "caution": "The crystal's structure or ground state is in some doubt; see the notes after the results.", "structure": {"cell": {"a": 4.387, "b": 25.62, "c": 4.371}, "sites": [["In", "4c", 0, 0.1896, 0.25], ["Te", "4c", 0, 0.0746, 0.25], ["Te", "4c", 0, 0.3036, 0.25], ["Te", "4c", 0, 0.4332, 0.25]], "relaxed_in": "r²SCAN+rVV10", "starting_structure": "a calculated one from the Alexandria database"}, "values": {"band_gap_eV": 0.0, "band_gap_with_spin_orbit_eV": 0.0}, "ground_state": {"method": "r²SCAN+rVV10", "program": "dft", "energy_above_hull_meV_per_atom": 79, "band_gap_eV": 0.0, "band_gap_with_spin_orbit_eV": 0.0, "magnetic_order": "none"}, "notes_on_the_results": {"notes": ["When HSE06 is made self-consistent with spin–orbit coupling, there is still no gap.", "The remaining notes are on the crystal's structure and ground state.", "The crystal's relaxation moved far from the starting structure.", "The crystal's relaxation began in space group P2_1/m with 8 atoms in the primitive cell, and ended within 0.03 Å of the higher symmetry of space group Cmcm."]}, "run_times": {"this_property": ["HSE06 single point with band energies (8 atoms, 60 k-points, bands at 12 k-points): 29 s on 16 vCPUs (AMD EPYC).", "r²SCAN+SOC single point with band energies (8 atoms, 120 k-points, with a search for the band edges over many further k-points): 35 s on 16 vCPUs (AMD EPYC).", "HSE06+SOC single point with band energies (8 atoms, 60 k-points, bands at 4 k-points): 2.4 min on 32 vCPUs (Intel Xeon).", "r²SCAN single point (8 atoms, 50 k-points): 8 s on 4 vCPUs (AMD EPYC).", "r²SCAN single point (8 atoms, 378 k-points): 10 s on 16 vCPUs (AMD EPYC).", "r²SCAN single point with band energies (8 atoms, 196 k-points, bands at 270 k-points): 13 s on 16 vCPUs (AMD EPYC).", "Together these used 1.7 vCPU-hours."]}}